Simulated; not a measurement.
{"formula": "Sr2LaF8", "space_group": "Immm", "property": "band gap and magnetic moments under pressure", "method": {"name": "r²SCAN, from cells of slightly less and more volume with the shape and atoms relaxed, at 0 K", "program": "dft", "known_error": "In our tests of r²SCAN on nine mostly stiff crystals without moments, the gap's dE/d ln V was on average 1.0 eV from the measured one and its dE/dP 7 meV per GPa, though a soft crystal's error per GPa can be many times that, and those tests say nothing of a magnet's slopes."}, "notes": ["The remaining notes are on the crystal's structure and ground state.", "Where the moments lie on non-metals, the gap in r²SCAN can be far narrower than a hybrid functional's.", "r²SCAN can choose the wrong magnetic order, or give one to a crystal that really has none."], "caution": "The crystal's structure or ground state is in some doubt; see the notes after the results.", "structure": {"cell": {"a": 4.076, "b": 6.133, "c": 12.227}, "sites": [["Sr", "4i", 0, 0, 0.3119], ["La", "2a", 0, 0, 0], ["F", "4h", 0, 0.164, 0.5], ["F", "4j", 0.5, 0, 0.1148], ["F", "8l", 0, 0.2655, 0.1575]], "relaxed_in": "r²SCAN", "starting_structure": "a calculated one from the Alexandria database"}, "values": {"gap_slope_with_pressure_meV_per_GPa": -22.1, "gap_slope_with_log_volume_eV": 1.63, "least_direct_gap_slope_with_log_volume_eV": 1.73, "log_moment_slope_with_log_volume": 0.04, "hydrostatic_bulk_modulus_GPa": 73.7}, "ground_state": {"method": "r²SCAN", "program": "dft", "energy_above_hull_meV_per_atom": 57, "band_gap_eV": 1.06, "magnetic_order": "ferromagnetic", "kind_of_order_is_decided_in_this_method": false}, "notes_on_the_results": {"notes": ["With 2% less and more volume (steps of 0.02 in ln V), and the shape and atoms relaxed, in the same magnetic order, the pressure changes by +1.54 and −1.41 GPa, which is a bulk modulus of 73.7 GPa. Each 1% of volume changes a by 0.23%, b by 0.40% and c by 0.37%.", "The r²SCAN gap changes by −34 meV when squeezed and by +31 meV when stretched, so dE/d ln V is 1.63 eV and dE/dP is −22.1 meV per GPa.", "The least direct gap changes by −36 meV when squeezed and by +34 meV when stretched, so its dE/d ln V is 1.73 eV and its dE/dP is −23.5 meV per GPa.", "The integral of the spin density's size, which is 0.10 μB per atom, changes by −0.09% when squeezed and by +0.08% when stretched, so d ln m/d ln V is 0.04. The net moment doesn't change.", "The remaining notes are on the crystal's structure and ground state.", "The magnetic order is undecided, since the lowest states are too close to rank with confidence."]}, "run_times": {"this_property": ["r²SCAN relaxation in a fixed cell, 6 runs (11 atoms, 243 k-points, spin-polarised): from 10 s (3 steps) to 18 s (5 steps) on 16 vCPUs (AMD EPYC), summing to 87 s.", "r²SCAN single point with band energies, 3 runs (11 atoms, 243 k-points, bands at 36 k-points, spin-polarised): 8 to 10 s each on 16 vCPUs (AMD EPYC), summing to 27 s.", "Together these used 30 vCPU-minutes."]}}